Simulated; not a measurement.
{"formula": "Mn3CrSe8", "space_group": "R-3m", "property": "plasma frequency and Fermi velocity", "method": {"name": "r²SCAN+rVV10", "program": "The DFT code and BoltzTraP2 26.3.1", "known_error": "In our tests on 28 metals, its plasma frequencies missed the measured ones by 13% in the median and were mostly too high, most of all in the magnets Fe and FeSn, at 1.7 and 2.6 times the measured."}, "notes": ["BoltzTraP2 interpolated the bands from 111 irreducible k-points. The sums over the Fermi surface are at 300 K, without spin–orbit coupling. The plasma frequency is Drude's, unscreened. All electrons are taken to have one mean free path λ, which isn't calculated. Correlations that make electrons heavier are left out.", "These are the figures of the magnetic order that is given, and can change much with that order.", "The remaining notes are on the crystal's structure and ground state.", "Without a U, r²SCAN+rVV10 can turn an insulating sulfide or selenide with moments into a metal, as r²SCAN did GaV₄S₈ in our tests, though most such metals had no gap in HSE06 either.", "r²SCAN+rVV10 can give a metal moments that are too large, or that the real one lacks, and can choose the wrong order."], "caution": "The crystal's structure or ground state is in some doubt; see the notes after the results.", "structure": {"cell": {"a": 7.055, "c": 17.827}, "sites": [["Mn", "9d", 0.5, 0, 0.5], ["Cr", "3b", 0, 0, 0.5], ["Se", "6c", 0, 0, 0.2456], ["Se", "18h", 0.1652, 0.8348, 0.087]], "relaxed_in": "r²SCAN+rVV10", "starting_structure": "a calculated one from the Alexandria database"}, "values": {"plasma_frequency_eV": 2.29, "rms_fermi_velocity_1e5_m_per_s": 4.01, "resistivity_times_mean_free_path_1e-16_ohm_m2": 39.6, "lowest_plasma_frequency_eV": 1.53, "highest_plasma_frequency_eV": 2.59, "resistivity_times_mean_free_path_along_best_axis_1e-16_ohm_m2": 31.5, "resistivity_times_mean_free_path_along_worst_axis_1e-16_ohm_m2": 80.6, "spin_polarisation_of_current_percent": 51}, "ground_state": {"method": "r²SCAN+rVV10", "program": "dft", "energy_above_hull_meV_per_atom": 3, "magnetic_order": "ferromagnetic", "kind_of_order_is_decided_in_this_method": false}, "notes_on_the_results": {"notes": ["The plasma frequency is 2.59 eV in the ab plane and 1.53 along c, with a root mean square of 2.29.", "The resistivity times λ is 31.5 × 10⁻¹⁶ Ω m² in the ab plane and 80.6 along c, with a harmonic mean of 39.6.", "The mean plasma frequency is 1.98 eV for the majority spin and 1.14 eV for the minority spin, which add in squares. In these sums the two spins have 0.20 and 0.07 states per eV and atom, with root-mean-square velocities of 4.03 and 3.96 × 10⁵ m/s. With one relaxation time, the current's spin polarisation is 51%, in favour of the majority spin.", "The remaining notes are on the crystal's structure and ground state.", "The magnetic order is undecided, since the lowest states are too close to rank with confidence."]}, "run_times": {"this_property": ["r²SCAN+rVV10 single point with band energies, 3 runs (12 atoms, 8×8×8 k-mesh, spin-polarised): from 27 s (bands at 44 k-points) to 49 s (bands at 320 k-points) on 16 vCPUs (AMD EPYC), summing to 1.9 min.", "BoltzTraP2, band interpolation and Boltzmann transport, 2 runs (12 atoms): 4 s (9 bands, 44 irreducible k-points) and 5 s (10 bands, 111 irreducible k-points) on 4 vCPUs (AMD EPYC).", "Together these used 31 vCPU-minutes."]}}